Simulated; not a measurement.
{"formula": "GaSe", "space_group": "P-6m2", "property": "point defect", "of": {"defect": "F on Se's site", "site": ["Se", "2g", 0, 0, 0.3523]}, "method": {"name": "HSE06 supercell at one k-point, with the atoms held where r²SCAN+rVV10 left them after a search in PBEsol, and corrected for its size", "program": "VASP 6.6.1, with our DFT code for the band gap and the permittivities, and pydefect 0.10.1 for the correction", "known_error": "Twenty donors' levels were 0.13 eV from measured ones on average, but the eight deeper than 0.1 eV were 0.3 off and the worst 1.2."}, "notes": ["Only the nearest neighbours are listed, so longer bonds may be left out.", "The remaining notes are on the crystal's structure and ground state.", "The gap in r²SCAN+rVV10 is typically 20 to 30% too narrow, by our tests."], "caution": "Some of these results are doubtful; see the notes after them.", "values": {"host_band_gap_eV": 1.84, "stable_charges": [1, 0, -1], "transition_levels": [{"charges": "+1/0", "above_valence_band_eV": 0.85, "below_conduction_band_eV": 0.99}, {"charges": "0/-1", "above_valence_band_eV": 0.91, "below_conduction_band_eV": 0.93}]}, "structure": {"cell": {"a": 3.755, "c": 16.06}, "sites": [["Ga", "2g", 0, 0, 0.0757], ["Ga", "2h", "1/3", "2/3", 0.4243], ["Se", "2g", 0, 0, 0.3523], ["Se", "2i", "2/3", "1/3", 0.1478]], "relaxed_in": "r²SCAN+rVV10", "starting_structure": "a measured one from the Crystallography Open Database"}, "ground_state": {"method": "r²SCAN+rVV10", "program": "our DFT code", "energy_above_hull_meV_per_atom": 0, "magnetic_order": "none"}, "notes_on_the_results": {"notes": ["Charges from +1 to −1 were calculated, in a supercell of 56 atoms whose images lie 9.9 Å apart. There, at one mean-value k-point, away from Γ, VASP relaxed nine defect structures with PBEsol, and then, with r²SCAN+rVV10, the best at each charge that the defect held. A relaxation stops, often at its first step in the second functional, once it is predicted to gain under 4 meV more in the first or 8 meV in the second, and that gain is counted. One that runs out of steps may have up to 50 meV left. The size correction (after Kumagai and Oba) uses a static permittivity taken as 6.1 to 10.4 by axis. In our DFT code's perturbation theory with r²SCAN a polar vibration is too near zero in frequency to fix the permittivity, and that vibration is taken as real and very soft. Of two sites it is on the one that is lowest at a charge of +1, by 0.00 eV in PBEsol. Its other charges were started only there, and on another site its levels may differ.", "VASP then ran HSE06 on three of the defect's structures and on the perfect cell, with the atoms held. Those are the states that were stable in r²SCAN or might become so, and the hybrid hasn't tested any other charge. The valence-band top is the perfect cell's highest level, moved by r²SCAN's step from its k-point to the true top, and the gap of 1.8 eV is HSE06's by our DFT code.", "As the Fermi level rises through the gap, the defect's charge goes from +1 to 0, then −1. (+1/0) lies 0.85 eV above the valence-band top and 0.99 eV below the conduction-band bottom. (0/−1) lies 0.91 eV above the valence-band top and 0.93 eV below the conduction-band bottom.", "Counting from the valence-band top, the study from r²SCAN+rVV10's energies, in the same gap, has (+1/0) at 0.71 eV; (0/−1) at 0.81 eV.", "At a charge of +1, it has 3 Ga at 2.19 to 2.21 Å, where Se had 3 Ga at 2.46 Å, and lies 0.7 Å off the site. At a charge of 0, with one unpaired electron and 42% of the atoms' spin on one Ga, it has 2 Ga at 1.99 to 2.04 Å, where Se had 3 Ga at 2.46 Å (of which 1 Ga is now 2.75 Å away), and lies 0.8 Å off the site. At a charge of −1, it has 2 Ga at 1.90 to 2.16 Å, where Se had 3 Ga at 2.46 Å (of which 1 Ga is now 2.89 Å away), and lies 0.9 Å off the site.", "The charge 0 is stable by only 0.03 eV, which is within this method's error, so it may not be stable at all."]}, "run_times": {"this_property": ["Our DFT code, r²SCAN single point, 2 runs (8 atoms): 8 s (72 k-points) and 13 s (300 k-points) on 4 vCPUs (AMD EPYC).", "Our DFT code, r²SCAN single point with band energies, 3 runs (8 atoms): from 9 s (128 k-points, bands at 4 k-points) to 17 s (72 k-points, bands at 56 k-points) on 4 vCPUs (AMD EPYC), summing to 36 s.", "Our DFT code, HSE06 single point with band energies (8 atoms, 98 k-points, bands at 3 k-points): 63 s on 16 vCPUs (AMD EPYC).", "Our DFT code, r²SCAN DFPT Γ-point phonons, permittivity and Born charges with their ground state (8 atoms, 128 k-points, 432-point k-mesh for the density and further k-points of its own for the field's response): 59 s on 16 vCPUs (AMD EPYC).", "pydefect, finite-size charge corrections, 10 runs: 2 to 3 s each on 4 vCPUs, summing to 23 s.", "Its runs, timed or not, include those on the perfect crystal, and the semilocal search for the defect's structures."]}}